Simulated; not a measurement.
{"formula": "CaScNi2As2", "space_group": "P6_3/mmc", "property": "relaxed structure and formation energy", "method": {"name": "r²SCAN", "program": "dft", "known_error": "On compounds other than oxides and halides in our tests, it missed measured formation enthalpies by 0.06 eV per atom and volumes by 1.6% on average. Its competing phases and elements may have used any of our builds. Put on one zero, their energies agreed within 0.13 meV per atom in nine of ten, but about one magnetic run in fifty ended in another state."}, "notes": ["A learned potential took the relaxation's first steps, and DFT finished it. No distortion of lower symmetry was looked for, except any that an order of spins or orbitals brings, so the crystal may be unstable against one.", "The hull is built from a list of measured and predicted phases of these elements, in the same method. Most of those were relaxed by a learned potential and then loosely by DFT, which in a few left the potential's cell as it was.", "In our tests the cohesive energies of 22 transition metals missed by 0.4 eV per atom on average, and a compound carries its elements' errors in proportion.", "The states at the Fermi level are averaged over about 0.1 eV.", "Our list of phases has no other structure of this formula, so none was compared."], "structure": {"cell": {"a": 4.088, "c": 14.193}, "sites": [["Ca", "2b", 0, 0, 0.25], ["Sc", "2a", 0, 0, 0], ["Ni", "4f", "1/3", "2/3", 0.0909], ["As", "4f", "1/3", "2/3", 0.6118]], "relaxed_in": "r²SCAN", "before_relaxation": {"source": "a calculated one, made by putting other elements into a structure from the Materials Project or the Crystallography Open Database and relaxing it with the learned potential PET-OMat", "space_group": "P6_3/mmc", "cell": {"a": 4.119, "c": 14.161}, "sites": [["Ca", "2b", 0, 0, 0.25], ["Sc", "2a", 0, 0, 0], ["Ni", "4f", "1/3", "2/3", 0.0939], ["As", "4f", "1/3", "2/3", 0.6131]]}}, "values": {"formation_energy_eV_per_atom": -0.977, "energy_above_hull_meV_per_atom": 22, "cohesive_energy_eV_per_atom": 4.5, "band_gap_eV": 0.0, "states_at_fermi_level_per_eV_per_atom": 0.39, "unenhanced_sommerfeld_coefficient_mJ_per_K2_per_mol_of_atoms": 0.91, "density_g_per_cm3": 5.7, "volume_Å3_per_atom": 17.12, "magnetic_order": "none", "dimensions_of_bonding": 3, "is_polar": false, "nearest_neighbours_Å": {"Ni–As": 2.38, "Sc–Ni": 2.69, "Ca–As": 3.07}, "neighbours": {"Ca": "6 As at 3.07 Å [CaAs₆ trigonal prism]", "Sc": "6 Ni at 2.69 Å and 6 As at 2.84 Å [ScAs₆ octahedron]", "Ni": "4 As (3 at 2.38 and 1 at 2.88 Å) and 3 Sc at 2.69 Å [NiAs₄, with angles of 97 and 118°]", "As": "4 Ni (3 at 2.38 and 1 at 2.88 Å), 3 Sc at 2.84 Å and 3 Ca at 3.07 Å"}, "shortest_distances_of_other_pairs_Å": {"Ca–Ni": 3.27, "Ni–Ni": 3.5, "Ca–Sc": 3.55}, "lowest_mixture_of_other_formulas": [{"formula": "CaNiAs", "space_group": "P6_3/mmc", "share_of_atoms": 0.5, "formation_energy_eV_per_atom": -0.908, "structure_is_from": "our own calculations"}, {"formula": "ScNiAs", "space_group": "Pnma", "share_of_atoms": 0.5, "formation_energy_eV_per_atom": -1.09, "structure_is_by_analogy": true}], "energy_above_that_mixture_meV_per_atom": 22}, "notes_on_the_results": {"notes": ["Through its 6 As, Ca shares faces with 2 Sc, edges with 6 Ca and 6 Ni, and corners with 12 Sc and 12 Ni. Through its 6 As, Sc shares faces with 2 Ca and 6 Ni, edges with 6 Sc, and corners with 12 Ca and 6 Ni. Through its 4 As, Ni shares faces with 3 Sc, edges with 3 Ca and 3 Ni, and corners with 6 Ca, 3 Sc and 6 Ni (Ni–As–Ni 118°).", "The formation energy is relative to fcc Ca, hcp Sc (ferromagnetic in r²SCAN, unlike the real metal; the moments lower that metal by about 40 meV per Sc atom), ferromagnetic fcc Ni and black As (not its usual form).", "No lower state came from starting with parallel or opposed spins."]}, "run_times": {"relaxation_and_ground_state": ["r²SCAN single point, 10 runs (12 atoms): from 8 s (300 k-points, light settings) to 46 s (243 k-points, spin-polarised, light settings) on 4 vCPUs, summing to 3.3 min.", "r²SCAN single point, 2 runs (24 atoms, 150 k-points, spin-polarised, light settings): 24 to 53 s each on 16 vCPUs.", "r²SCAN relaxation (12 atoms, 243 k-points, 7 steps): 23 s on 4 vCPUs (AMD EPYC 9R45).", "r²SCAN relaxation (12 atoms, 576 k-points, 5 steps): 4 s on one H100 GPU.", "r²SCAN single point with band energies (12 atoms, 300 k-points, bands at 108 k-points): 31 s on 4 vCPUs (Intel Xeon 6975P-C).", "Together these used 37 vCPU-minutes and 4 s of an H100."]}}